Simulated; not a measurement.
{"title": "The residual resistivity of Al3Sc (L12) with vacancies on sites of Sc, 2.9 for each 100 of all its sites, which is 12% of its Sc sites", "composition, at.%": {"Sc": 22.8, "Al": 77.2}, "the perfect crystal": "Al3Sc (L12), Pm-3m (221)", "series": ["The residual resistivity of Al3Sc (L12) with vacancies on sites of Sc", "The residual resistivity of Al3Sc (L12) with defects, about 3 for each 100 of all the crystal's sites", "The residual resistivity of aluminides with vacancies on sites of the other element, about 3 for each 100 of all the crystal's sites"], "method": "The Kubo–Greenwood formula, summed by our own script on the levels and velocities of plane-wave PAW DFT in VASP 6.6.1, in r²SCAN, PBEsol and LDA, all on structures that PBEsol relaxed at 400 eV on 2×2×2 k-points. Each method has one self-consistent run on each cell, on 8 other inequivalent k-points, at 400 eV, with a Gaussian smearing of 0.1 eV and the PBE PAW datasets Al and Sc_sv. The runs have no spin, and no moments were tried. A periodic cell conducts perfectly by itself, so each one's conductivity, as a mean over directions, was summed with an added scattering rate η of 0.1 to 0.5 eV (a Lorentzian's half width), and fitted to 1/(ρ + aη) + cη. The result is the cells' mean ρ, and the extrapolation is our own. The atoms are at rest, so it leaves out phonons, as well as grain boundaries, surfaces, spin–orbit coupling and localisation beyond the cell.", "structures found by": "Three supercells of different shapes each had 52 Sc and 156 Al sites. In each, 6 random Sc atoms were taken out. Each cell was shaken and relaxed on the learned potential PET-MAD, and PBEsol then relaxed its atoms and its cell. The disorder is frozen in, and wasn't annealed. We didn't calculate whether the crystal would hold so much, or would hold it in this form, so a real film may instead have other defects, clusters or a second phase.", "our tests": "We compared about 680 of our results with about 3 defects for each 100 sites, in PBEsol, with the dilute limit by another method and program, which they needn't match exactly. In hosts with ample carriers, about 530 defects with no spin gave a median of 0.99 times that limit, with four fifths between 0.78 and 1.22 times, and all between 0.3 and 2.5. Another 70 weak scatterers, whose limit is under 5 µΩ·cm, gave 0.8 to 2.3 times, and 34 that were run with spin 0.2 to 1.9. In semimetals and other hosts with few carriers, 46 gave 0.1 to 3.3 times. That leaves out the cases that we call unresolved and ten whose guests lay in another place, and no larger amount was compared. The functionals share these errors, so their spread is no bound on them.", "lab check": "This method narrowly passed its lab check on crystals. r²SCAN (or PBEsol, for three with moments) was off by a factor of 1.32 on average, where our limit for passing is 1.35, against the measured residual resistivities of 21 crystals with 2 to 26% of vacancies or solutes. It gave 0.6 to 1.3 times the measured value, but 3.5 times for one nitride whose perfect crystal is unstable. It put in the right order all ten pairs that differ only in amount, and whose measured values differ by over 20%. None had interstitials or exchanged atoms, and none was of NiAl, TiN, Ru, Mo, Rh or Ir.", "results": {"r²SCAN": {"the residual resistivity, in µΩ·cm": 32.8, "the same from each cell alone, µΩ·cm": [34.8, 31.2, 32.4], "the same from η of 0.2 to 0.6 eV, µΩ·cm": 36.6, "the same for the perfect crystal, which should give zero, µΩ·cm": 0.2, "states at the Fermi level, per eV and atom": 0.31, "the perfect crystal's states there": 0.29}, "PBEsol": {"the residual resistivity, in µΩ·cm": 33.8, "the same from each cell alone, µΩ·cm": [35.3, 32.4, 33.7], "the same from η of 0.2 to 0.6 eV, µΩ·cm": 37.9, "the same for the perfect crystal, which should give zero, µΩ·cm": 0.3, "states at the Fermi level, per eV and atom": 0.33, "the perfect crystal's states there": 0.31}, "LDA": {"the residual resistivity, in µΩ·cm": 34.6, "the same from each cell alone, µΩ·cm": [35.6, 33.1, 35.0], "the same from η of 0.2 to 0.6 eV, µΩ·cm": 38.8, "the same for the perfect crystal, which should give zero, µΩ·cm": 0.3, "states at the Fermi level, per eV and atom": 0.33, "the perfect crystal's states there": 0.31}}, "the methods' range, as % of their mean": 5, "the resistivity over the number of defects for each 100 of all the sites, µΩ·cm": {"r²SCAN": 11, "PBEsol": 12, "LDA": 12}, "each element's rough share of the states at the Fermi level within the atoms' spheres, in r²SCAN, %": {"Sc": 68, "Al": 32}, "the relaxed cells, in PBEsol": {"density, g/cm³": 3.0, "the perfect crystal's density, g/cm³": 3.09, "swelling over the perfect crystal with as many sites, % by volume (unsure by 0.5 points or more)": -1.3, "the largest principal strain of any cell against the perfect crystal, at equal volumes, % (unsure by up to 2 points)": 0.2, "rms move of the atoms from their sites, Å": 0.05, "shortest and typical distance from an atom of the first element to the nearest of the second, Å": {"Sc–Sc": [4.0, 4.03], "Sc–Al": [2.82, 2.85], "Al–Al": [2.74, 2.86]}}, "the first cell": {"vectors, Å": [[0.002, 8.11, -12.159], [0.008, 12.173, 8.112], [16.259, 0.009, 0.003]], "atoms, Å": [["Al", 0.0, 10.15, -10.12], ["Al", 2.02, 8.11, -10.13], ["Al", 2.03, 2.05, -0.02], ["Al", 0.02, 6.02, -2.12], ["Al", 2.06, 4.07, -2.15], ["Al", 2.06, 6.06, -4.05], ["Al", 16.26, 6.08, 2.03], ["Al", 2.03, 4.06, 2.02], ["Al", 2.05, 6.07, -0.04], ["Al", 16.26, 10.15, -6.07], ["Al", 2.1, 8.09, -5.98], ["Al", 2.04, 10.13, -8.09], ["Al", 16.26, 10.16, -2.01], ["Al", 2.1, 8.1, -2.12], ["Al", 2.08, 10.1, -4.05], ["Al", 16.26, 10.16, 2.01], ["Al", 2.03, 8.11, 2.02], ["Al", 2.04, 10.13, -0.01], ["Al", 16.26, 10.11, 6.14], ["Al", 1.98, 16.23, -6.02], ["Al", 2.02, 10.14, 4.06], ["Al", 16.25, 14.26, -6.02], ["Al", 2.03, 12.17, -6.05], ["Al", 2.02, 6.1, 4.06], ["Al", 16.26, 14.26, -2.05], ["Al", 2.03, 12.18, -2.03], ["Al", 1.97, 14.26, -4.04], ["Al", 0.02, 14.27, 2.11], ["Al", 2.04, 12.19, 2.05], ["Al", 2.03, 14.24, 0.02], ["Al", 0.02, 2.11, -2.12], ["Al", 2.03, 12.19, 6.07], ["Al", 2.04, 14.28, 4.06], ["Al", 0.01, 18.21, -2.06], ["Al", 1.98, 16.23, -2.06], ["Al", 1.98, 18.22, -4.05], ["Al", 0.02, 6.02, -5.98], ["Al", 2.05, 4.07, -5.95], ["Al", 2.03, 6.07, -8.07], ["Al", 4.06, 10.14, -10.13], ["Al", 6.09, 8.11, -10.12], ["Al", 6.08, 2.04, -0.02], ["Al", 4.05, 6.07, -2.16], ["Al", 6.02, 4.07, -2.11], ["Al", 6.03, 6.08, -4.05], ["Al", 4.06, 6.09, 2.02], ["Al", 6.1, 4.06, 2.02], ["Al", 6.08, 6.09, -0.02], ["Al", 4.06, 10.09, -6.01], ["Al", 6.02, 8.09, -5.99], ["Al", 6.08, 10.13, -8.09], ["Al", 4.06, 10.09, -2.08], ["Al", 6.02, 8.09, -2.11], ["Al", 6.05, 10.1, -4.05], ["Al", 4.06, 10.15, 2.02], ["Al", 6.1, 8.11, 2.02], ["Al", 6.09, 10.13, -0.01], ["Al", 4.06, 10.14, 6.1], ["Al", 6.11, 16.23, -6.08], ["Al", 6.11, 10.15, 4.05], ["Al", 4.06, 14.21, -6.07], ["Al", 6.09, 12.16, -6.06], ["Al", 6.1, 6.09, 4.05], ["Al", 4.06, 14.21, -2.02], ["Al", 6.09, 12.17, -2.03], ["Al", 6.11, 14.2, -4.04], ["Al", 4.05, 14.28, 2.11], ["Al", 6.09, 12.18, 2.04], ["Al", 6.09, 14.22, 0.02], ["Al", 4.04, 2.11, -2.11], ["Al", 6.09, 12.19, 6.08], ["Al", 6.05, 14.25, 4.06], ["Al", 4.06, 18.25, -2.02], ["Al", 6.1, 16.23, -2.01], ["Al", 6.11, 18.26, -4.05], ["Al", 4.05, 6.06, -5.95], ["Al", 6.01, 4.08, -6.0], ["Al", 6.07, 6.09, -8.08], ["Al", 8.13, 10.15, -10.12], ["Al", 10.17, 8.12, -10.12], ["Al", 10.17, 2.04, 0.01], ["Al", 8.12, 6.09, -2.05], ["Al", 10.16, 4.06, -2.02], ["Al", 10.16, 6.09, -4.05], ["Al", 8.14, 6.07, 2.03], ["Al", 10.21, 4.06, 2.08], ["Al", 10.17, 6.08, 0.01], ["Al", 8.13, 10.14, -6.07], ["Al", 10.18, 8.13, -6.09], ["Al", 10.22, 10.19, -8.1], ["Al", 8.13, 10.14, -2.02], ["Al", 10.17, 8.12, -2.01], ["Al", 10.19, 10.17, -4.05], ["Al", 8.14, 10.15, 2.02], ["Al", 10.18, 8.11, 2.02], ["Al", 10.21, 10.19, 0.0], ["Al", 8.14, 10.15, 6.08], ["Al", 10.19, 16.22, -6.09], ["Al", 10.18, 10.15, 4.05], ["Al", 8.15, 14.19, -6.08], ["Al", 10.23, 12.17, -6.13], ["Al", 10.23, 14.14, -8.1], ["Al", 8.14, 14.19, -2.0], ["Al", 10.22, 12.18, -1.96], ["Al", 10.19, 14.18, -4.04], ["Al", 8.13, 14.2, 2.03], ["Al", 10.22, 12.17, 1.97], ["Al", 10.22, 14.15, 0.01], ["Al", 8.12, 2.04, -2.04], ["Al", 10.17, 12.18, 6.08], ["Al", 10.18, 14.18, 4.05], ["Al", 8.14, 18.26, -2.01], ["Al", 10.18, 16.22, -2.0], ["Al", 10.18, 18.26, -4.05], ["Al", 8.12, 6.09, -6.05], ["Al", 10.18, 16.22, 2.02], ["Al", 10.16, 6.09, -8.1], ["Al", 12.21, 10.2, -10.07], ["Al", 14.24, 8.12, -10.13], ["Al", 14.24, 2.06, 0.0], ["Al", 12.21, 6.08, -2.03], ["Al", 14.29, 4.06, -2.09], ["Al", 14.28, 6.05, -4.05], ["Al", 12.2, 6.03, 2.09], ["Al", 14.18, 4.07, 2.09], ["Al", 14.24, 6.07, 0.0], ["Al", 12.2, 10.2, -6.13], ["Al", 14.23, 8.12, -6.07], ["Al", 14.19, 10.19, -8.1], ["Al", 12.2, 10.2, -1.96], ["Al", 14.23, 8.12, -2.02], ["Al", 14.21, 10.18, -4.04], ["Al", 12.21, 10.2, 1.96], ["Al", 14.22, 8.12, 2.02], ["Al", 14.19, 10.2, 0.01], ["Al", 12.22, 10.14, 6.1], ["Al", 14.28, 16.22, -6.02], ["Al", 14.24, 10.15, 4.05], ["Al", 12.22, 14.16, -6.12], ["Al", 14.19, 12.19, -6.12], ["Al", 14.19, 14.16, -8.09], ["Al", 12.22, 14.15, -1.96], ["Al", 14.19, 12.19, -1.96], ["Al", 14.28, 14.25, -4.04], ["Al", 12.22, 14.15, 1.98], ["Al", 14.19, 12.19, 1.98], ["Al", 14.21, 14.17, 0.02], ["Al", 12.21, 2.04, -2.04], ["Al", 14.26, 12.19, 6.08], ["Al", 14.28, 14.25, 4.05], ["Al", 12.23, 18.25, -2.03], ["Al", 14.29, 16.23, -2.06], ["Al", 14.3, 18.21, -4.04], ["Al", 12.21, 6.08, -6.07], ["Al", 14.29, 4.05, -6.02], ["Al", 14.26, 6.07, -8.1], ["Sc", 0.0, 0.04, -0.01], ["Sc", 0.01, 4.06, -0.01], ["Sc", 0.02, 8.1, -8.08], ["Sc", 16.22, 8.17, -4.04], ["Sc", 0.01, 8.09, -0.01], ["Sc", 16.25, 8.14, 4.04], ["Sc", 0.03, 12.16, -8.09], ["Sc", 16.26, 12.17, -4.04], ["Sc", 0.04, 12.18, 0.01], ["Sc", 16.26, 12.16, 4.06], ["Sc", 0.02, 16.24, 0.03], ["Sc", 4.05, 0.02, -0.01], ["Sc", 4.07, 4.06, 0.0], ["Sc", 4.05, 8.09, -8.1], ["Sc", 4.06, 8.1, -0.01], ["Sc", 4.07, 8.12, 4.06], ["Sc", 4.06, 12.18, -8.1], ["Sc", 4.07, 12.19, -4.05], ["Sc", 4.05, 12.19, 0.01], ["Sc", 4.07, 12.14, 4.07], ["Sc", 4.08, 16.23, -4.04], ["Sc", 4.07, 16.23, 0.0], ["Sc", 8.13, 0.02, 0.0], ["Sc", 8.16, 4.04, -4.06], ["Sc", 8.11, 4.07, -0.01], ["Sc", 8.12, 8.11, -8.09], ["Sc", 8.17, 8.14, -4.05], ["Sc", 8.13, 8.1, 0.0], ["Sc", 8.15, 8.13, 4.04], ["Sc", 8.11, 12.16, -8.1], ["Sc", 8.14, 12.17, -4.05], ["Sc", 8.1, 12.17, 0.01], ["Sc", 8.14, 12.17, 4.05], ["Sc", 8.16, 16.21, -4.04], ["Sc", 8.12, 16.25, 0.03], ["Sc", 12.21, 0.02, 0.0], ["Sc", 12.18, 4.06, -4.06], ["Sc", 12.2, 4.06, -0.01], ["Sc", 12.22, 8.09, -8.11], ["Sc", 12.2, 8.12, -4.04], ["Sc", 12.21, 8.09, 0.0], ["Sc", 12.2, 8.13, 4.05], ["Sc", 12.2, 12.18, -4.04], ["Sc", 12.21, 12.16, 4.07], ["Sc", 12.19, 16.23, -4.04], ["Sc", 12.21, 16.25, 0.01]]}, "run_times": ["relaxations with the learned potential PET-MAD, and not DFT, 4 runs (202 to 208 atoms): 47 to 120 s each on 4 vCPUs (AMD EPYC).", "PBEsol relaxation, in VASP, 4 runs (202 to 208 atoms): 578 to 1,052 s each on 32 vCPUs (AMD EPYC, Intel Xeon).", "r²SCAN single point with optical matrix elements, in VASP, 6 runs (202 to 208 atoms): 1,644 to 4,388 s each on 32 vCPUs (AMD EPYC, Intel Xeon).", "PBEsol single point with optical matrix elements, in VASP, 6 runs (202 to 208 atoms): 1,026 to 2,054 s each on 32 vCPUs (AMD EPYC, Intel Xeon).", "LDA single point with optical matrix elements, in VASP, 6 runs (202 to 208 atoms): 1,204 to 1,604 s each on 32 vCPUs (AMD EPYC, Intel Xeon)."]}